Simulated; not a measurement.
{"reaction": "VEtCl3 → VCl3 + Et", "what": "Loss of Et from trichloro(ethyl)vanadium as a radical, in the gas", "ligands": {"Et": "ethyl"}, "about": "Each species is calculated as one uncharged molecule in vacuum, in its lowest form found, whatever its form in a real solid, liquid or vapour. Molecules are chosen to fill series, and some have never been made.", "series": ["Loss of Et from MEtCl3 as a radical, in the gas", "Loss of X from VCl3X as a radical, in the gas"], "method": {"program": "The DFT code, in Gaussian basis sets, with all electrons and scalar relativity (X2C).", "structures": "Shapes, conformers and spins were searched with the learned potential OrbMol-v2. The lowest few of each spin were then relaxed in PBE0-D3(BJ), which also gave the harmonic vibrations. That used x2c-TZVPPall on C and H, and the energies' basis on other atoms.", "energies": "Single points on those structures, each with a search for lower electronic states, in x2c-TZVPPall (quadruple zeta from K on) with added diffuse functions, and with no counterpoise correction. Open shells are unrestricted, and so is a singlet where that lowers it. Each species has the spin that is lowest in ωB97M-V, which is the main method. ωB97M(2) is a double hybrid. Its second-order term can fail badly for a partly filled d shell, above all in the first row.", "CCSD(T)": "On restricted Hartree–Fock orbitals, in x2c-TZVPPall, plus MP2's change on going to x2c-QZVPPall with added diffuse functions. Hf to Hg instead have cc-pwCVTZ-PP and cc-pwCVQZ-PP, with core potentials. The valence is correlated, with any shells just under it, and the rest is frozen. It isn't extrapolated to a complete basis. Where CCSD(T)'s reference wasn't Hartree–Fock's lowest determinant, both runs of MP2 kept that reference, by maximum overlap. ", "thermal_terms": "An ideal gas at 1 bar, of rigid rotors with PBE0-D3(BJ)'s unscaled harmonic vibrations. The entropy of modes under about 100 cm⁻¹ is damped by Grimme's formula. Only one conformer counts, so entropies and free energies of floppy molecules are rough. All the methods share these terms, and the spin–orbit shift.", "charges_and_bond_orders": "Intrinsic charges and spin populations come from the DFT code's own form of intrinsic atomic orbitals, and bond orders are Wiberg–Mayer indices in similar orbitals.", "spin_orbit_coupling": "Only degenerate radicals' first-order lowering is counted, from their PBE0 orbitals, or for a free atom from the DFT code's built-in PBE atom."}, "check_against_measurements": "On 30 measured transition metals' bond enthalpies (nearly all to F, Cl or methyl, and none of them to Zr or Hf), ωB97M-V is off by a mean of 18 kJ/mol (4.8%), and passes the marks that were set beforehand. Its changes between like molecules are 23% off, and 47 of the 49 clear ones have the right sign. The other methods' mean errors are PBE0-D3(BJ) 3.7%, r²SCAN-D4 6.2%, ωB97M(2) 5.3%, CCSD(T) 3.8% on 25. CCSD(T)'s leaves out 1 case with a free Cu atom or opposed spins, withheld by a rule made after this check showed that such values can be far off.", "check_of_the_search": "Of 139 random reactions that were searched again, with 2.5 times the effort and other random starts, 0 of 263 species and 2 of 32 saddles came out over 4 kJ/mol lower. The largest fall in a barrier was 41 kJ/mol (13%). The reaction enthalpies moved by a mean of 0.1 kJ/mol (0.04%). That leaves out 1 whose repeat hadn't ended.", "doubts": ["Some of these results are doubtful; see the notes after them."], "products_less_reactants": {"enthalpy_at_298_K_kJ_per_mol": {"ωB97M-V": 154.9, "PBE0-D3(BJ)": 159.4, "r²SCAN-D4": 178.2, "ωB97M(2)": 185.1, "CCSD(T)": 181.6}, "agreement": "The 5 values agree on its sign. They span 30 kJ/mol, or 20% of ωB97M-V's.", "its_parts_kJ_per_mol": {"ωB97M-V electronic energy": 164.9, "spin–orbit shift": -1.0, "PBE0-D3(BJ) zero-point energy": -12.6, "heating to 298 K": 3.5}, "PBE0-D3(BJ)_entropy_at_298_K_J_per_mol_K": 181, "ωB97M-V_Gibbs_energy_at_1_bar_kJ_per_mol": {"298 K": 101, "500 K": 64, "700 K": 28}, "D3(BJ)_dispersion's_part_of_PBE0's_value_kJ_per_mol": 14.6}, "the_broken_bond_in_PBE0-D3(BJ)": {"ligand": "Et", "distances_Å": {"V–C": 1.976}, "bond_order": 0.94, "relaxed_force_constant_N_per_m": 201, "ligand's_intrinsic_charge_e": -0.13, "ligand's_Bader_charge_e": -0.2, "electronic_energy_to_part_the_unrelaxed_fragments_kJ_per_mol": 207, "their_relaxation_afterwards_kJ_per_mol": {"the rest": -15, "the ligand": -22}}, "ceilings_on_the_rate": {"method": "A rough ceiling, as no path was searched: the equilibrium constant, times the rate at which the two products would rejoin if every collision of hard spheres 5 Å across did so, and at most kT/h. A barrier to rejoining, a change of spin or the need to line up makes the real rate lower, perhaps by powers of ten. It's the forward rate alone, in the high-pressure limit, so a small molecule at a reactor's pressure can be far slower, and a surface far faster. The rates aren't checked against measurements, and an error of 10 kJ/mol changes one 8-fold at 300 °C. The methods share their entropies, whose error can be tenfold too, and isn't in the spread.", "200 °C": {"log10_of_the_rate_per_s": {"ωB97M-V": 2.3, "PBE0-D3(BJ)": 1.8, "r²SCAN-D4": -0.3, "ωB97M(2)": -1.1, "CCSD(T)": -0.7}, "spread_across_methods_in_powers_of_ten": 3.3, "in_ωB97M-V": {"set_by": "the products' parting", "ΔH_kJ_per_mol": 154, "log10_of_the_prefactor_of_exp(−ΔH/RT)_per_s": 19.3}}, "300 °C": {"log10_of_the_rate_per_s": {"ωB97M-V": 5.2, "PBE0-D3(BJ)": 4.8, "r²SCAN-D4": 3.1, "ωB97M(2)": 2.5, "CCSD(T)": 2.8}, "spread_across_methods_in_powers_of_ten": 2.8, "in_ωB97M-V": {"set_by": "the products' parting", "ΔH_kJ_per_mol": 153, "log10_of_the_prefactor_of_exp(−ΔH/RT)_per_s": 19.1}}, "400 °C": {"log10_of_the_rate_per_s": {"ωB97M-V": 7.3, "PBE0-D3(BJ)": 6.9, "r²SCAN-D4": 5.5, "ωB97M(2)": 4.9, "CCSD(T)": 5.2}, "spread_across_methods_in_powers_of_ten": 2.3, "in_ωB97M-V": {"set_by": "the products' parting", "ΔH_kJ_per_mol": 152, "log10_of_the_prefactor_of_exp(−ΔH/RT)_per_s": 19.0}}}, "species": [{"species": "VEtCl3", "name": "trichloro(ethyl)vanadium", "formula": "C2H5Cl3V", "spin": "doublet", "⟨S²⟩_in_ωB97M-V": 0.767, "starts_relaxed": {"by the learned potential": 16, "by DFT, until clearly higher": 1}, "in_PBE0-D3(BJ)": {"bonds_to_the_centre": [{"ligand": "Et", "count": 1, "distances_Å": {"V–C": 1.976}, "bond_order": 0.94, "relaxed_force_constant_N_per_m": 201, "ligand's_intrinsic_charge_e": -0.13}, {"ligand": "Cl", "count": 1, "distances_Å": {"V–Cl": 2.135}, "bond_order": 0.99, "relaxed_force_constant_N_per_m": 260, "ligand's_intrinsic_charge_e": -0.34}, {"ligand": "Cl", "count": 2, "distances_Å": {"V–Cl": 2.149}, "bond_order": 0.96, "relaxed_force_constant_N_per_m": 253, "ligand's_intrinsic_charge_e": -0.37}], "angles_degrees": {"C–V–Cl": [101, 105, 106], "Cl–V–Cl": [111, 115, 117]}, "centre's_charge_e": {"intrinsic": 1.2, "Bader": 1.79}, "centre's_intrinsic_spin_population": 1.09, "dipole_moment_D": 2.3, "highest_filled_level_eV": -7.56, "orbital_gap_eV": 3.65, "zero_point_energy_kJ_per_mol": 178.2, "entropy_at_298_K_J_per_mol_K": 417, "strongest_harmonic_infrared_bands_[cm⁻¹,km/mol]": [[441, 35], [487, 122], [500, 107], [559, 54], [1166, 31]], "atoms_Å": "V 0.000 0.000 0.000; C 0.745 -0.276 -2.876; C 0.269 -1.037 -1.661; H -0.001 0.448 -3.206; H 0.930 -0.961 -3.709; H 1.673 0.261 -2.678; H -0.660 -1.593 -1.821; H 1.023 -1.736 -1.266; Cl -1.553 1.331 -0.613; Cl -0.554 -1.429 1.506; Cl 1.917 0.861 0.441"}}, {"species": "VCl3", "name": "vanadium trichloride", "formula": "Cl3V", "spin": "triplet", "⟨S²⟩_in_ωB97M-V": 2.016, "spins_tried": ["singlet", "triplet"], "electronic_energies_of_other_low_spins_over_this_one_kJ_per_mol": {"broken-symmetry singlet (a mixture of spins, with ⟨S²⟩ = 0.93 in ωB97M-V)": {"ωB97M-V": 37.4, "PBE0-D3(BJ)": 37.2, "r²SCAN-D4": 33.5, "ωB97M(2)": 37.1}}, "starts_relaxed": {"by the learned potential": 22, "by DFT, until clearly higher": 10}, "in_PBE0-D3(BJ)": {"bonds_to_the_centre": [{"ligand": "Cl", "count": 1, "distances_Å": {"V–Cl": 2.143}, "bond_order": 0.99, "relaxed_force_constant_N_per_m": 260, "ligand's_intrinsic_charge_e": -0.38}, {"ligand": "Cl", "count": 2, "distances_Å": {"V–Cl": 2.154}, "bond_order": 0.94, "relaxed_force_constant_N_per_m": 244, "ligand's_intrinsic_charge_e": -0.4}], "angles_degrees": {"Cl–V–Cl": [114, 123]}, "centre's_charge_e": {"intrinsic": 1.19, "Bader": 1.69}, "centre's_intrinsic_spin_population": 2.1, "dipole_moment_D": 0.61, "highest_filled_level_eV": -7.94, "orbital_gap_eV": 3.92, "zero_point_energy_kJ_per_mol": 9.8, "entropy_at_298_K_J_per_mol_K": 342, "strongest_harmonic_infrared_bands_[cm⁻¹,km/mol]": [[457, 253], [515, 155]], "atoms_Å": "V 0.000 0.000 0.000; Cl -0.416 1.037 -1.829; Cl -1.446 -0.212 1.583; Cl 1.902 -0.922 0.418"}}, {"species": "Et", "name": "ethyl radical", "formula": "C2H5", "smiles": "[CH2]C", "spin": "doublet", "⟨S²⟩_in_ωB97M-V": 0.753}], "notes_on_the_results": {"doubts": ["ωB97M-V's reaction energy is 27 kJ/mol below CCSD(T)'s 192 (both electronic), so the main value is unsure.", "The DFT code warned of VCl3 in CCSD(T) (reference not lowest), so that method's value is less sure."]}, "run_times": ["search over shapes, conformers and spins, with the learned potential OrbMol-v2, 3 runs (4 to 11 atoms): 14 to 43 s each on 4 vCPUs (AMD EPYC, Intel Xeon).", "PBE0-D3(BJ) relaxations and vibrations, in the DFT code, 3 runs (4 to 11 atoms): 20 to 1,504 s each on 4 vCPUs (AMD EPYC).", "single points in four functionals, with PBE0's charges and bond orders, in the DFT code, 4 runs (4 to 11 atoms): 19 to 411 s each on 4 vCPUs (AMD EPYC).", "CCSD(T) in a triple-zeta basis, and MP2 in a quadruple-zeta one, in the DFT code (11 atoms): 1,359 s on 16 vCPUs (AMD EPYC).", "CCSD(T) in a triple-zeta basis, and MP2 in a quadruple-zeta one, in the DFT code, 2 runs (4 atoms): 138 to 175 s each on 8 vCPUs (AMD EPYC).", "CCSD(T) in a triple-zeta basis, and MP2 in a quadruple-zeta one, in the DFT code (7 atoms): 9 s on 4 vCPUs (AMD EPYC).", "PBE0-D3(BJ) single points of the two unrelaxed fragments, in the DFT code (4 atoms): 25 s on 4 vCPUs (AMD EPYC)."]}